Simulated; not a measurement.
{"step": "CH3NCHC(CH2)OH* → CH3NCHC(CH2)O* + H*", "face": "δ-Ni₂Si(100)", "about": "Part of a network of reactions for the thermal atomic layer deposition of Ni2Si on itself. The slab was cut from the crystal at rev-vdW-DF2's lattice (a = 5.016, b = 3.715, c = 7.040 Å), and is 6.9 Å thick, with its lowest 44% of atoms held and Ni outermost. In rev-vdW-DF2 it had the lowest surface energy, by only 1 to 3%, of 57 endings of 9 low-index faces that aren't polar, each in its smallest cell, at chemical potentials midway between those of the film's equilibria with its two neighbouring solids. In rev-vdW-DF2's tests of this slab with Cl, CO and an adatom, a finer k-mesh than the energies' moved an energy of adsorption by up to 0.007 eV (0.5%), a wider cell (where the site was the same) by 0.009 eV (0.7%), and more held layers by 0.07 eV (5.0%), where the percentages are of those energies' mean size. The film is taken to be this form of the crystal, though it may grow in another, or be amorphous.", "method": "Plane-wave PAW DFT in our DFT code. rev-vdW-DF2 made the structures and vibrations, from starts that learned potentials proposed, and r²SCAN+rVV10, optB88-vdW and RPBE are single points on those structures. optB88-vdW is close kin to rev-vdW-DF2, so their agreement shows little, and RPBE has no dispersion, so it binds large fragments too weakly. A star marks what is adsorbed. Each fragment is alone in its cell on a clean face, where a film that grows is crowded and rough. Energies are electronic, with no zero-point energy unless they say so. The slab is Ni48Si24, with its lowest 32 atoms held, in a cell of 1.05 nm² by 25 Å, with a dipole correction. Its k-mesh is 2×2 shifted for structures and 3×3 for energies, which are extrapolated from a Gaussian smearing of 0.2 eV. Each energy had a search for lower electronic states. rev-vdW-DF2's also tested for a magnet, and the other methods have spin only where it found one. Wavenumbers are with the slab held still, so by the reduced mass the stretch of a bond to one of its atoms is too low, by up to about half where that atom is much the lighter. Reactants and products are each at their lowest found, and apart, from runs that aren't among those timed here. Free molecules and solids were relaxed in rev-vdW-DF2 too, in cells and meshes of their own, and each method has one cutoff for them and the slab. Atoms count as bonded within 1.22 times the sum of their covalent radii plus 0.1 Å, and hollows of different stacking aren't told apart.", "search": "The learned potential PET-MAD began 18 scans and 40 guesses with the bonds half made, and refined the lowest, which it also tried at 24 other places. Another learned potential climbed from 32 copies of the lowest tops. DFT tried 4 of the lowest paths, and a lower one may exist. Moves between sites and conformers are taken to be faster than the step. One calculator jumped between all these structures, which is the likely cause of any warning on its trajectory's energy.", "known_errors": ["Against 15 barriers of small molecules on Ru, Rh, Ir and NiAl, derived from measurements (three are those of functionals that match molecular beams, one of them RPBE), the mean absolute error was 0.41 eV (46% of the mean size) in rev-vdW-DF2, 0.50 (55%) in r²SCAN+rVV10, 0.35 (39%) in optB88-vdW and 0.16 (18%) in RPBE. On average rev-vdW-DF2 put the 7 from the gas 0.56 eV (77%) too low, the 5 splittings on the surface 0.29 eV (31%) too low and the 3 recombinations 0.28 eV (22%) too high. In rev-vdW-DF2, 29 differences between them of over 0.2 eV (0.87 on average) were 58% off, and 86% had the right sign. So rev-vdW-DF2 missed our pass mark (0.2 eV and 25%, with differences under 50% off and 85% right in sign). RPBE met it. Trends between faces are barely tested. No measured case had a halogen, a precursor or a large ligand, or was on Mo or a silicide.", "A random 162 steps were searched again on PET-MAD alone, about three times as hard and from another seed. In rev-vdW-DF2 its top was over 0.1 eV lower (about 14% of a typical barrier) in 24, and that much higher in 11. Only 10 of the lower ones were converged saddles that lead to the products, and those were at most 0.5 eV lower.", "As a test of the program alone, VASP made r²SCAN+rVV10 single points on the same structures for 1099 steps of smaller fragments without spin. Its barriers differed from our DFT code's by a mean 0.004 eV (0.6% of their mean size), and by at most 0.03."], "outcome": "The top is a saddle that was converged on DFT's forces, with a negative curvature along its mode. DFT relaxations from its two sides gave the structures before and after it. Those could stop at 0.05 eV/Å, so either may be a shelf and no true minimum.", "top_above_the_reactants_eV": {"rev-vdW-DF2": 0.83, "r²SCAN+rVV10": 0.98, "optB88-vdW": 0.85, "RPBE": 1.02, "range": "0.19 eV, 21% of their mean size (0.15 eV without RPBE)"}, "top_above_the_free_molecule_eV": {"rev-vdW-DF2": -1.23, "r²SCAN+rVV10": -1.41, "optB88-vdW": -1.18, "RPBE": 0.24, "range": "1.65 eV, 163% of their mean size (0.23 eV without RPBE)", "signs": "differ, but only by RPBE's"}, "reaction_energy_eV": {"rev-vdW-DF2": -0.31, "r²SCAN+rVV10": -0.39, "optB88-vdW": -0.26, "RPBE": 0.04, "range": "0.43 eV, 172% of their mean size (0.13 eV without RPBE)", "signs": "differ, but only by RPBE's"}, "rates": {"about": "By transition-state theory, at kT/h over the highest in free energy of the top and the two sides, with no tunnelling, diffusion or count of equivalent paths. Where two fragments meet, a constant is per site, and is to be multiplied by both coverages. The adsorbate's atoms vibrate harmonically on a rigid slab, with imaginary modes and those under 50 cm⁻¹ raised to that, which understates the entropy of what is loosely bound.", "°C": [200, 300, 400], "forward": {"rev-vdW-DF2_zero_point_change_to_the_top_eV": -0.2, "rev-vdW-DF2_prefactor_over_the_top_at_300_°C_per_s": "1.7e+12", "log10_rate_constant_per_s": {"rev-vdW-DF2": [5.4, 6.6, 7.5], "r²SCAN+rVV10": [3.9, 5.4, 6.4], "optB88-vdW": [5.2, 6.5, 7.4], "RPBE": [3.4, 5.0, 6.1], "range": [2.0, 1.6, 1.4], "range_without_RPBE": [1.5, 1.2, 1.1]}}, "backward": {"rev-vdW-DF2_zero_point_change_to_the_top_eV": -0.06, "rev-vdW-DF2_prefactor_over_the_top_at_300_°C_per_s": "1.5e+13", "log10_rate_constant_per_s": {"rev-vdW-DF2": [1.5, 3.6, 5.0], "r²SCAN+rVV10": [-0.8, 1.6, 3.4], "optB88-vdW": [1.9, 3.9, 5.3], "RPBE": [3.2, 5.0, 6.2], "range": [4.0, 3.4, 2.8], "range_without_RPBE": [2.7, 2.3, 1.9]}}, "from_the_gas": {"about": "Of an ideal gas that is trapped at every collision, and then either leaves or takes this step, on 15 sites a nm².", "collisions_per_site_and_s_at_10_Pa": [8800.0, 8000.0, 7300.0], "log10_chance_per_collision": {"rev-vdW-DF2": [0.0, 0.0, 0.0], "r²SCAN+rVV10": [0.0, 0.0, 0.0], "optB88-vdW": [0.0, 0.0, 0.0], "RPBE": [-7.2, -6.9, -6.7], "range": [7.2, 6.9, 6.7], "range_without_RPBE": [0.0, 0.0, 0.0]}}}, "in_rev-vdW-DF2": {"apart": {"CH3NCHC(CH2)OH*": "C to 1 Ni (×2); N to 1 Ni", "CH3NCHC(CH2)O*": "C to 1 Ni (×3); O to 1 Si; N to 1 Ni and 1 Si", "H*": "H to 2 Ni"}, "along_the_path": {"before": {"eV_against_the_top_on_the_structures_mesh": -0.63, "parting_O5–H6_Å": 0.99, "bonded": "C to 1 Ni (×3); N to 2 Ni"}, "top": {"eV_against_the_top_on_the_structures_mesh": 0.0, "parting_O5–H6_Å": 1.5, "bonded": "C to 1 Ni (×2); H to 2 Ni; N to 2 Ni"}, "after": {"eV_against_the_top_on_the_structures_mesh": -0.41, "parting_O5–H6_Å": 2.48, "bonded": "C to 1 Ni (×3); O to 1 Ni; H to 2 Ni and 1 Si; N to 2 Ni"}}, "at_the_top": {"bonds_to_the_slab_Å": {"C1–Ni(s)": [2.07], "H6–Ni(s)": [1.74, 1.75], "C7–Ni(s)": [2.01], "N9–Ni(s)": [2.02, 2.12]}, "own_bonds_Å": {"C1–C4": 1.43, "C4–O5": 1.28, "C4–C7": 1.5, "C7–N9": 1.36, "N9–C10": 1.47}, "bader_charge_e": -0.59, "bader_charges_e": {"C1": -0.16, "C4": 0.76, "O5": -1.06, "C7": 0.33, "N9": -1.03, "C10": 0.32}, "work_function_eV": {"clean": 4.95, "with_it": 4.49}, "d_band_centre_of_the_bonded_atoms_when_clean_eV": -1.48, "largest_move_of_a_slab_atom_Å": 0.56, "wavenumbers_cm-1": "787i 94 120 127 182 215 245 254 310 349 401 425 489 589 610 729 785 792 881 907 916 978 1011 1082 1102 1212 1268 1354 1396 1408 1419 1437 1467 2911 2959 2977 3003 3005 3086", "structure_Å": "C1 0.00 0.00 1.72; H2 0.48 -0.91 2.11; H3 0.52 0.93 1.97; C4 -1.43 0.07 1.78; O5 -2.06 1.18 1.81; H6 -3.21 1.06 0.85; C7 -2.19 -1.22 1.85; H8 -1.83 -1.93 2.61; N9 -3.50 -1.30 1.49; C10 -4.34 -2.21 2.27; H11 -5.11 -2.67 1.64; H12 -3.74 -3.00 2.75; H13 -4.85 -1.62 3.06; Ni(s) -0.21 -0.51 -0.28; Ni(s) -2.91 1.97 -0.60; Ni(s) -4.34 -0.06 0.13; Ni(s) -2.18 -2.21 0.10"}}, "notes": ["No barrier was sought between the gas and its adsorbed state."], "run_times": ["a search for a fragment's poses with the learned potential PET-MAD (85 atoms): 608 s on 16 vCPUs (Intel Xeon).", "a search for a step's saddles with the learned potential PET-MAD (85 atoms): 921 s on 16 vCPUs (Intel Xeon).", "rev-vdW-DF2 search for a saddle and its ends in our DFT code, with the learned potential PET-MAD choosing the steps, 2 runs (85 atoms): 769 to 790 s each on 16 vCPUs (AMD EPYC, Intel Xeon).", "rev-vdW-DF2 relaxation of a slab in our DFT code (72 atoms): 23 s on 16 vCPUs (AMD EPYC).", "rev-vdW-DF2 single point on a slab in our DFT code, with a search for lower electronic states, 3 runs (72 to 85 atoms): 17 to 256 s each on 16 vCPUs (AMD EPYC).", "r²SCAN+rVV10 single point on a slab in our DFT code, with a search for lower electronic states, 2 runs (72 to 85 atoms): 100 to 252 s each on 16 vCPUs (AMD EPYC, Intel Xeon).", "optB88-vdW single point on a slab in our DFT code, with a search for lower electronic states, 2 runs (72 to 85 atoms): 37 to 50 s each on 16 vCPUs (AMD EPYC).", "RPBE single point on a slab in our DFT code, with a search for lower electronic states, 2 runs (72 to 85 atoms): 30 to 56 s each on 16 vCPUs (AMD EPYC, Intel Xeon).", "searches for saddles and their ends with a learned potential, and not DFT (85 atoms): 21 s on one shared H100.", "rev-vdW-DF2 force constants of an adsorbate by finite differences in our DFT code, 3 runs (85 atoms): 316 to 830 s each on 16 vCPUs (AMD EPYC, Intel Xeon)."]}